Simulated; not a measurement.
{"property": "XPS core-level shifts at a defect", "host": "wurtzite GaN", "formula": "GaN", "space_group": "P6_3mc", "defect": "B on a site of Ga next to an interstitial N", "symbol": "B_Ga–N_i(+3)", "charge": 3, "series": ["Core-level shifts of B in wurtzite GaN", "Core-level shifts of the host's atoms around a guest on a site of Ga next to an interstitial N in wurtzite GaN"], "method": "Every value is calculated by DFT, and not measured, in the plane-wave PAW program VASP 6.6.1. The cell has 156 sites, on a lattice from r²SCAN in our DFT code, with one mean-value k-point, a cutoff of 410 eV, a finer grid for the density than usual and the PAW files B_GW, Ga_d_GW and N. The start is the lowest state of this charge in an earlier search of many sites, shapes and spins, in r²SCAN and HSE06. Its relaxation is in the meta-GGA r²SCAN, as a closed shell. That state's bonds, charges and core levels are used to choose at most three atoms, within 5.5 Å of the defect. On that structure, r²SCAN, the screened hybrid HSE06 and the GGA PBEsol give each one's binding energy as the difference of two total energies (ΔSCF), without and with a whole core hole. Its electron leaves the cell, the valence electrons relax, and the atoms and the other core electrons are held. The hole has no spin, and there is no spin–orbit coupling. Such an energy holds a constant of the PAW file, so only its shift is given, from a reference in the same supercell. Our own code aligns each cell with the perfect one by its far atoms' core levels, and takes out the potential of a charged defect's images, as Kumagai and Oba's point charges (Phys. Rev. B 89, 195205) in the crystal's calculated static permittivity. Bader charges are from critic2, with the smooth valence density summed in the whole density's basins, so they can differ from all-electron ones. The warm-ups start from neutral atoms' density, which in a charged cell draws a harmless warning from VASP's mixer (BRMIX).", "definitions": "A positive shift is to a higher binding energy. It's that between two peaks of one sample, with one Fermi level, in the limit of few defects. A defect that moves the Fermi level also moves all the peaks together, which isn't counted. A charged defect's own potential is counted, with no screening by free carriers or by a nearby defect of the other sign. The initial-state part is from the Kohn–Sham core level in the ground state, and the screening part is the rest, which is negative where the electrons screen the hole better than at the reference. The final state is the one that an SCF with a closed shell reached, and there are no satellites, widths or intensities. Few atoms lie beside a dilute defect, so a shift doesn't show that its peak could be seen. A small v is a vacancy.", "lab_check": "This method missed its lab check, whose mark was a mean miss of 25%. On 36 shifts of a host's atom with one or two known bonds changed, r²SCAN's mean miss was 0.63 eV, or 56% of the measured shifts' mean size (59% in HSE06 and 52% in PBEsol). Of the 34 that were measured at 0.3 eV or more, it gave 33 the right sign and 1 almost no shift, but it gave the smaller shift of Si–H in silicon the wrong sign. All are lines of O, C, Si, Ge or As, so no metal's line was checked, and none was measured at a lone defect in a bulk crystal. They are of the same bond at a surface, at an interface or in a film, where its strain, screening and charge differ. Our shift was too large in 13 of the 14 where our defect was charged (mostly O–H), and too small in 15 of the 22 where it was neutral. On 6 shifts between two forms of a guest, mostly in heavily doped or implanted samples, r²SCAN's mean miss was 2.55 eV (89%), with every sign right. Most of that miss is from two shifts in SiO₂ between forms of opposite charge, which it made about 2.5 times too large.", "known_error": "In our tests in r²SCAN, a cell about twice as large moved 35 shifts at 16 charged defects by a mean 0.02 eV (1.5% of their mean size) and at most 0.08, and 12 shifts at 6 neutral ones by a mean 0.04 eV (6%) and at most 0.15, at a deep defect in silicon. A cutoff of 600 eV with harder PAW files for the light elements moved 20 shifts by a mean 0.01 eV (0.7%). Like atoms' core levels in the perfect cells differ by up to 0.04 eV, and mostly by under 0.01, so a shift of under 0.1 eV means little. Searching 61 defects again, with three times the random moves, found a lower state at 7 of their 183 stable charges (4%).", "notes": ["In our test on one pair of gas molecules, the frozen core of this PAW file for B made the B 1s shift 7% larger than all-electron ΔSCF's in PySCF."], "lines": [{"line": "B 1s", "atom": "B2", "which": "the defect's own B", "neighbours_in_r²SCAN": "3 N at 1.45 to 1.47 Å", "Bader_charge_in_r²SCAN_e": 2.21, "against": "the line of B_Ga(0) in the same crystal", "shift_eV": {"r²SCAN": 0.91, "HSE06": 1.05, "PBEsol": 0.73}, "agreement_between_methods": "The three methods agree on the sign. They span 0.32 eV, or 36% of their mean size.", "parts_in_r²SCAN_eV": {"initial_state": 0.85, "screening": 0.06}, "alignment_and_images_included_in_r²SCAN_eV": 1.01, "reference_sites_in_r²SCAN": [{"neighbours": "4 N at 1.66 to 1.68 Å", "Bader_charge_e": 2.17}]}, {"line": "N 1s", "atom": "N1", "which": "part of the defect itself, on no site of N's own or sharing one", "neighbours_in_r²SCAN": "2 N at 1.32 Å and 1 B at 1.47 Å", "Bader_charge_in_r²SCAN_e": -0.49, "against": "the line of N in the perfect crystal", "no_value": {"r²SCAN": "With the core hole, the far atoms feel about half of the usual charge or less, by a rough test of ours. So unless a filled defect level is only polarised, the valence band may have given the defect much of an electron, leaving a hole spread over the cell, whose energy this cell can't give."}}, {"line": "Ga 2p", "atom": "Ga18", "which": "the Ga whose bonds the defect changes most, or one of several such, which is on or near a site of its own, 3.3 Å from the nearest part of the defect", "neighbours_in_r²SCAN": "4 N at 1.90 to 2.45 Å", "Bader_charge_in_r²SCAN_e": 1.57, "against": "the line of Ga in the perfect crystal", "shift_eV": {"r²SCAN": 1.6, "HSE06": 1.7, "PBEsol": 1.52}, "agreement_between_methods": "The three methods agree on the sign. They span 0.18 eV, or 11% of their mean size.", "parts_in_r²SCAN_eV": {"initial_state": 1.67, "screening": -0.07}, "alignment_and_images_included_in_r²SCAN_eV": 0.91, "reference_sites_in_r²SCAN": [{"neighbours": "4 N at 1.95 Å", "Bader_charge_e": 1.61}]}], "structure_in_r²SCAN": {"shape": "One N lies 0.75 Å from a 4-fold site of Ga, with 2 N at 1.32 Å and 1 B at 1.47 Å. One B lies 0.73 Å from a 4-fold site of Ga, with 3 N at 1.45 to 1.47 Å. Those two atoms are 1.47 Å apart.", "largest_force_eV_per_Å": 0.03, "triplet_above_the_closed_shell_at_this_structure_and_k_point_eV": 1.08, "nearest_and_most_shifted_atoms": {"columns": "atom, x, y and z (Å from the defect's middle), Bader charge (e), and initial-state shift (eV; B 1s, Ga 2p and N 1s) from its own site in the perfect crystal, or for one of the defect's own atoms from its reference", "rows": ["N1 0.525 -0.302 -0.420 -0.49 +6.11", "B2 -0.525 0.302 0.420 +2.21 +0.85", "N3 1.502 0.528 -0.754 -0.81 +3.31", "N4 0.298 -1.565 -0.750 -0.81 +3.29", "N5 -0.216 0.124 1.826 -1.84 +1.65", "N6 -1.554 0.895 -0.423 -1.84 +1.69", "Ga7 -1.749 1.009 2.669 +1.63 +0.98", "Ga8 -1.649 2.832 0.054 +1.63 +1.13", "Ga9 -3.278 0.008 0.060 +1.63 +1.12", "Ga10 3.323 -0.117 0.000 +1.62 +1.48", "Ga11 1.759 -2.824 0.000 +1.62 +1.49", "Ga12 1.613 0.875 -2.803 +1.62 +1.44", "Ga13 0.043 -1.840 -2.799 +1.62 +1.44", "N14 -0.020 0.007 -3.278 -1.59 +1.24", "Ga15 1.543 0.938 2.543 +1.63 +1.35", "Ga16 -0.040 -1.806 2.545 +1.63 +1.35", "Ga17 1.539 2.836 0.018 +1.57 +1.67", "Ga18 -1.697 -2.760 0.028 +1.57 +1.67"]}, "references": {"B_Ga(0)": "One B lies on a 4-fold site of Ga, with 4 N at 1.66 to 1.68 Å."}, "primitive_cell_Å": ["3.1839 0.0000 0.0000", "-1.5920 2.7574 0.0000", "0.0000 0.0000 5.1846"], "supercell_matrix": [[3, -1, 1], [-2, -3, 2], [1, -2, -2]], "nearest_image_Å": 12.6}, "run_times": ["r²SCAN relaxation in VASP, with core levels and a triplet's single point, 2 runs (156 to 157 atoms): 773 to 1,982 s each on 16 vCPUs (AMD EPYC, Intel Xeon).", "r²SCAN relaxation of the perfect cell in VASP, with core levels (156 atoms): 701 s on 16 vCPUs (AMD EPYC).", "r²SCAN single point in VASP, and its Bader charges in critic2, 3 runs (156 to 157 atoms): 518 to 605 s each on 16 vCPUs (AMD EPYC).", "r²SCAN single points without a core hole and with each, in VASP, from a semilocal warm-up, 4 runs (156 to 157 atoms): 958 to 1,975 s each on 16 vCPUs (AMD EPYC).", "HSE06 single point without a core hole, in VASP, from a semilocal warm-up, 3 runs (156 to 157 atoms): 1,881 to 3,015 s each on 16 vCPUs (AMD EPYC, Intel Xeon).", "HSE06 single point with a core hole, in VASP, from a semilocal warm-up, 5 runs (156 to 157 atoms): 1,786 to 3,136 s each on 16 vCPUs (AMD EPYC, Intel Xeon).", "PBEsol single points without a core hole and with each, in VASP, from a semilocal warm-up, 4 runs (156 to 157 atoms): 486 to 920 s each on 16 vCPUs (AMD EPYC, Intel Xeon).", "PBEsol single point without a core hole, in VASP, from a semilocal warm-up (156 atoms): 181 s on 16 vCPUs (Intel Xeon)."]}